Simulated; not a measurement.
{"step": "Ni(PF3)4* → Ni(PF3)3* + PF3*", "face": "NiAl(110)", "about": "Part of a network of reactions for the thermal atomic layer deposition of NiAl on itself. The slab was cut from the crystal at rev-vdW-DF2's lattice (a = 2.881 Å), and is 6.2 Å thick, with its lowest 50% of atoms held and Al and Ni outermost. In rev-vdW-DF2 it had the lowest surface energy of 8 endings of 5 low-index faces that aren't polar, each in its smallest cell, at chemical potentials midway between those of the film's equilibria with its two neighbouring solids. In rev-vdW-DF2's tests of this slab with Cl, CO and an adatom, a finer k-mesh than the energies' moved an energy of adsorption by up to 0.02 eV (1.2%), a wider cell (where the site was the same) by 0.01 eV (1.1%), and more held layers by 0.04 eV (2.9%), where the percentages are of those energies' mean size.", "method": "Plane-wave PAW DFT in our DFT code. rev-vdW-DF2 made the structures and vibrations, from starts that learned potentials proposed, and r²SCAN+rVV10, optB88-vdW and RPBE are single points on those structures. optB88-vdW is close kin to rev-vdW-DF2, so their agreement shows little, and RPBE has no dispersion, so it binds large fragments too weakly. A star marks what is adsorbed. Each fragment is alone in its cell on a clean face, where a film that grows is crowded and rough. Energies are electronic, with no zero-point energy unless they say so. The slab is Al56Ni56, with its lowest 56 atoms held, in a cell of 1.64 nm² by 27.5 Å, with a dipole correction. Its k-mesh is 2×2 shifted for structures and 3×3 for energies, which are extrapolated from a Gaussian smearing of 0.2 eV. Each energy had a search for lower electronic states. rev-vdW-DF2's also tested for a magnet, and the other methods have spin only where it found one. Wavenumbers are with the slab held still, so by the reduced mass the stretch of a bond to one of its atoms is too low, by up to about half where that atom is much the lighter. Reactants and products are each at their lowest found, and apart, from runs that aren't among those timed here. For a metal complex that any cycle doses, a whole silane, H2, O2, O3 and N2O, that is only among the forms in which it lands from the gas. Free molecules and solids were relaxed in rev-vdW-DF2 too, in cells and meshes of their own, and each method has one cutoff for them and the slab. Atoms count as bonded within 1.22 times the sum of their covalent radii plus 0.1 Å, and hollows of different stacking aren't told apart.", "search": "The learned potential PET-MAD began 36 scans and 80 guesses with the bonds half made, and refined the lowest, which it also tried at 24 other places. Another learned potential climbed from 32 copies of the lowest tops. DFT tried 4 of the lowest paths, and a lower one may exist. Moves between sites and conformers are taken to be faster than the step. One calculator jumped between all these structures, which is the likely cause of any warning on its trajectory's energy.", "known_errors": ["Against 15 barriers of small molecules on Ru, Rh, Ir and NiAl, derived from measurements (three are those of functionals that match molecular beams, one of them RPBE), the mean absolute error was 0.41 eV (46% of the mean size) in rev-vdW-DF2, 0.50 (55%) in r²SCAN+rVV10, 0.35 (39%) in optB88-vdW and 0.16 (18%) in RPBE. On average rev-vdW-DF2 put the 7 from the gas 0.56 eV (77%) too low, the 5 splittings on the surface 0.29 eV (31%) too low and the 3 recombinations 0.28 eV (22%) too high. In rev-vdW-DF2, 29 differences between them of over 0.2 eV (0.87 on average) were 58% off, and 86% had the right sign. So rev-vdW-DF2 missed our pass mark (0.2 eV and 25%, with differences under 50% off and 85% right in sign). RPBE met it. Trends between faces are barely tested. No measured case had a halogen, a precursor or a large ligand, or was on Mo or a silicide.", "In all 26 whole reactions that were checked against tabulated enthalpies (of metal halides, carbonyls and RuO₄), all four methods put the way from the gaseous precursor to the film too far uphill, by a mean 1.6 to 1.9 eV a molecule (47% to 57% of the mean size). Their spread doesn't show this error, and how it's shared among the steps is unknown.", "A random 162 steps were searched again on PET-MAD alone, about three times as hard and from another seed. In rev-vdW-DF2 its top was over 0.1 eV lower (about 14% of a typical barrier) in 24, and that much higher in 11. Only 10 of the lower ones were converged saddles that lead to the products, and those were at most 0.5 eV lower.", "As a test of the program alone, VASP made r²SCAN+rVV10 single points on the same structures for 1099 steps of smaller fragments without spin. Its barriers differed from our DFT code's by a mean 0.004 eV (0.6% of their mean size), and by at most 0.03."], "outcome": "The top is a saddle that was converged on DFT's forces, with a negative curvature along its mode. DFT relaxations from its two sides gave the structures before and after it. Those could stop at 0.05 eV/Å, so either may be a shelf and no true minimum.", "top_above_the_reactants_eV": {"rev-vdW-DF2": 1.29, "r²SCAN+rVV10": 1.52, "optB88-vdW": 1.2, "RPBE": 1.47, "range": "0.32 eV, 23% of their mean size (0.32 eV without RPBE)"}, "top_above_the_free_molecule_eV": {"rev-vdW-DF2": 0.84, "r²SCAN+rVV10": 1.01, "optB88-vdW": 0.57, "RPBE": 1.66, "range": "1.09 eV, 107% of their mean size (0.44 eV without RPBE)", "signs": "agree"}, "reaction_energy_eV": {"rev-vdW-DF2": -1.19, "r²SCAN+rVV10": -1.48, "optB88-vdW": -1.08, "RPBE": -0.23, "range": "1.25 eV, 126% of their mean size (0.40 eV without RPBE)", "signs": "agree"}, "rates": {"about": "By transition-state theory, at kT/h over the highest in free energy of the top and the two sides, with no tunnelling, diffusion or count of equivalent paths. Where two fragments meet, a constant is per site, and is to be multiplied by both coverages. The adsorbate's atoms vibrate harmonically on a rigid slab, with imaginary modes and those under 50 cm⁻¹ raised to that, which understates the entropy of what is loosely bound.", "°C": [200, 300, 400], "forward": {"rev-vdW-DF2_zero_point_change_to_the_top_eV": -0.06, "rev-vdW-DF2_prefactor_over_the_top_at_300_°C_per_s": "2.5e+13", "log10_rate_constant_per_s": {"rev-vdW-DF2": [0.2, 2.5, 4.2], "r²SCAN+rVV10": [-2.3, 0.5, 2.5], "optB88-vdW": [1.1, 3.3, 4.9], "RPBE": [-1.8, 0.9, 2.9], "range": [3.4, 2.8, 2.4], "range_without_RPBE": [3.4, 2.8, 2.4]}}, "backward": {"rev-vdW-DF2_zero_point_change_to_the_top_eV": -0.03, "rev-vdW-DF2_prefactor_over_the_top_at_300_°C_per_s": "9.5e+13", "log10_rate_constant_per_s": {"rev-vdW-DF2": [-12.2, -7.6, -4.3], "r²SCAN+rVV10": [-17.7, -12.2, -8.2], "optB88-vdW": [-10.0, -5.8, -2.8], "RPBE": [-3.8, -0.7, 1.5], "range": [13.9, 11.5, 9.7], "range_without_RPBE": [7.7, 6.4, 5.4]}}, "from_the_gas": {"about": "Of an ideal gas that is trapped at every collision, and then either leaves or takes this step, on 15 sites a nm².", "collisions_per_site_and_s_at_10_Pa": [4000.0, 3600.0, 3300.0], "log10_chance_per_collision": {"rev-vdW-DF2": [-12.7, -11.0, -9.7], "r²SCAN+rVV10": [-14.4, -12.4, -10.9], "optB88-vdW": [-9.8, -8.6, -7.7], "RPBE": [-21.4, -18.1, -15.8], "range": [11.6, 9.5, 8.1], "range_without_RPBE": [4.6, 3.8, 3.2]}}}, "in_rev-vdW-DF2": {"apart": {"Ni(PF3)4*": "no bond to the slab", "Ni(PF3)3*": "Ni to 1 Al and 2 Ni", "PF3*": "P to 1 Ni"}, "along_the_path": {"before": {"eV_against_the_top_on_the_structures_mesh": -1.28, "parting_Ni1–P11_Å": 2.1, "bonded": "no bond to the slab"}, "top": {"eV_against_the_top_on_the_structures_mesh": 0.0, "parting_Ni1–P11_Å": 3.19, "bonded": "no bond to the slab"}, "after": {"eV_against_the_top_on_the_structures_mesh": -1.51, "parting_Ni1–P11_Å": 5.01, "bonded": "Ni to 2 Al and 1 Ni"}}, "at_the_top": {"bonds_to_the_slab_Å": "none, and the nearest contact is 3.00 Å", "own_bonds_Å": {"Ni1–P3": 2.09, "F2–P3": 1.59, "P3–F4": 1.58, "P3–F5": 1.59, "Ni1–P7": 2.1, "F6–P7": 1.58, "P7–F8": 1.58, "P7–F9": 1.59, "F10–P11": 1.59, "P11–F12": 1.59, "P11–F13": 1.6, "Ni1–P15": 2.09, "F14–P15": 1.59, "P15–F16": 1.59, "P15–F17": 1.58}, "bader_charge_e": -0.21, "bader_charges_e": {"Ni1": 0.08, "F2": -0.8, "P3": 2.33, "F4": -0.79, "F5": -0.81, "F6": -0.79, "P7": 2.35, "F8": -0.79, "F9": -0.79, "F10": -0.8, "P11": 2.32, "F12": -0.79, "F13": -0.81, "F14": -0.82, "P15": 2.31, "F16": -0.81, "F17": -0.79}, "work_function_eV": {"clean": 4.87, "with_it": 5.13}, "largest_move_of_a_slab_atom_Å": 0.02, "wavenumbers_cm-1": "55i 6i 5 8 14 24 32 35 42 44 46 49 53 58 68 71 83 103 144 149 157 190 199 202 252 293 308 313 326 334 339 344 351 352 361 448 476 478 494 762 768 784 789 791 799 806 808 820 824 836 870", "structure_Å": "Ni1 0.00 0.00 4.08; F2 -3.11 -0.86 3.76; P3 -2.07 0.26 4.18; F4 -2.64 0.58 5.62; F5 -2.75 1.47 3.42; F6 0.26 -1.29 6.98; P7 1.03 -0.94 5.65; F8 2.22 -0.14 6.31; F9 1.78 -2.32 5.44; F10 0.20 -4.36 3.31; P11 -0.69 -3.05 3.47; F12 -1.04 -3.23 5.01; F13 -2.08 -3.64 2.92; F14 0.32 3.04 2.99; P15 0.99 1.80 3.73; F16 2.45 1.97 3.14; F17 1.24 2.54 5.10"}}, "notes": ["Ni(PF3)4* is taken as it lands from the gas, with no full bond from its Ni to the slab. A form with one may be much lower, and may be the one in which it lands on another face.", "Whatever has over nine atoms other than H is in a wider cell than the rest. Each energy is taken against its own cell's clean slab.", "In RPBE the reactant lies above the free molecule at this structure, so that method's rates here mean little."], "run_times": ["a search for a fragment's poses with the learned potential PET-MAD (129 atoms): 762 s on 16 vCPUs (AMD EPYC).", "a search for a step's saddles with the learned potential PET-MAD (129 atoms): 6,511 s on 16 vCPUs (AMD EPYC).", "rev-vdW-DF2 search for a saddle and its ends in our DFT code, with the learned potential PET-MAD choosing the steps, 2 runs (129 atoms): 2,006 to 3,742 s each on 16 vCPUs (AMD EPYC).", "rev-vdW-DF2 relaxation of a slab in our DFT code (112 atoms): 39 s on 16 vCPUs (AMD EPYC).", "rev-vdW-DF2 single point on a slab in our DFT code, with a search for lower electronic states, 3 runs (112 to 129 atoms): 33 to 723 s each on 16 vCPUs (AMD EPYC).", "r²SCAN+rVV10 single point on a slab in our DFT code, with a search for lower electronic states, 2 runs (112 to 129 atoms): 213 to 458 s each on 16 vCPUs (AMD EPYC).", "optB88-vdW single point on a slab in our DFT code, with a search for lower electronic states, 2 runs (112 to 129 atoms): 73 to 126 s each on 16 vCPUs (AMD EPYC).", "RPBE single point on a slab in our DFT code, with a search for lower electronic states, 2 runs (112 to 129 atoms): 48 to 88 s each on 16 vCPUs (AMD EPYC).", "searches for saddles and their ends with a learned potential, and not DFT (129 atoms): 24 s on one shared H100.", "rev-vdW-DF2 force constants of an adsorbate by finite differences in our DFT code, 3 runs (129 atoms): 944 to 1,301 s each on 16 vCPUs (AMD EPYC)."]}